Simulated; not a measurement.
{"formula": "NiPt", "space_group": "Cmcm", "property": "plasma frequency and Fermi velocity", "method": {"name": "r²SCAN", "program": "The DFT code and BoltzTraP2 26.3.1", "known_error": "In our tests on 28 metals, its plasma frequencies missed the measured ones by 13% in the median and were mostly too high, most of all in the magnets Fe and FeSn, at 1.7 and 2.6 times the measured."}, "notes": ["BoltzTraP2 interpolated the bands from 622 irreducible k-points. The sums over the Fermi surface are at 300 K, without spin–orbit coupling. The plasma frequency is Drude's, unscreened. All electrons are taken to have one mean free path λ, which isn't calculated. Correlations that make electrons heavier are left out.", "These are the figures of the magnetic order that is given, and can change much with that order.", "The remaining notes are on the crystal's structure and ground state.", "r²SCAN can give a metal moments that are too large, or that the real one lacks, and can choose the wrong order."], "caution": "The crystal's structure or ground state is in some doubt; see the notes after the results.", "structure": {"cell": {"a": 2.691, "b": 9.783, "c": 4.042}, "sites": [["Ni", "4c", 0, 0.0722, 0.25], ["Pt", "4c", 0, 0.3323, 0.25]], "relaxed_in": "r²SCAN", "starting_structure": "a calculated one from the Alexandria database"}, "values": {"plasma_frequency_eV": 5.87, "rms_fermi_velocity_1e5_m_per_s": 4.21, "resistivity_times_mean_free_path_1e-16_ohm_m2": 8.1, "lowest_plasma_frequency_eV": 5.0, "highest_plasma_frequency_eV": 6.72, "resistivity_times_mean_free_path_along_best_axis_1e-16_ohm_m2": 6.27, "resistivity_times_mean_free_path_along_worst_axis_1e-16_ohm_m2": 10.9, "spin_polarisation_of_current_percent": 38}, "ground_state": {"method": "r²SCAN", "program": "dft", "energy_above_hull_meV_per_atom": 93, "magnetic_order": "ferromagnetic"}, "notes_on_the_results": {"notes": ["The plasma frequency is 6.72 eV along a, 5.78 along c and 5.00 along b, with a root mean square of 5.87.", "The resistivity times λ is 6.27 × 10⁻¹⁶ Ω m² along a, 8.40 along c and 10.9 along b, with a harmonic mean of 8.10.", "The mean plasma frequency is 4.88 eV for the majority spin and 3.27 eV for the minority spin, which add in squares. In these sums the two spins have 0.14 and 0.85 states per eV and atom, with root-mean-square velocities of 9.45 and 2.53 × 10⁵ m/s. With one relaxation time, the current's spin polarisation is 38%, in favour of the majority spin.", "The remaining notes are on the crystal's structure and ground state.", "The crystal lies 93 meV per atom above another structure of this formula, one from the Materials Project in space group P4/mmm."]}, "run_times": {"this_property": ["r²SCAN single point with band energies, 3 runs (4 atoms, 4,160 k-points, spin-polarised): from 17 s (bands at 235 k-points) to 17 s (bands at 320 k-points) on 16 vCPUs (AMD EPYC), summing to 51 s.", "BoltzTraP2, band interpolation and Boltzmann transport, 2 runs (4 atoms, 16 bands): 32 s (235 irreducible k-points) and 41 s (622 irreducible k-points) on 4 vCPUs (Intel Xeon).", "Together these used 18 vCPU-minutes."]}}